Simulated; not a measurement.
{"formula": "BiWSbO6", "space_group": "C2", "property": "spin–orbit splittings at the band edges", "method": {"name": "r²SCAN with spin–orbit coupling", "program": "dft", "known_error": "In our tests on 11 semiconductors with no atom heavier than tellurium, r²SCAN's split-off energies were typically 5% under the measured ones (in Carrier and Wei, arXiv:cond-mat/0403409), while its gaps are usually too narrow, and its spin splittings have had only one test against measurement (Sakano et al., arXiv:1205.3005)."}, "notes": ["The bands, and so the gap, were made self-consistent with spin–orbit coupling, with no atom moved.", "Coordinates of k are in the reciprocal axes of the conventional cell.", "The remaining notes are on the crystal's structure and ground state.", "With spin–orbit coupling a gap in r²SCAN is usually too narrow, so it needn't be nearer the real one than the gap without."], "values": {"r²SCAN_gap_without_the_coupling_eV": 2.36, "r²SCAN_gap_with_the_coupling_eV": 2.23, "valence_top_at": "near k = (1, 0.33, −0.5)", "conduction_bottom_at": "near k = (1, 0, −0.19)", "valence_spin_splitting_meV": 6, "conduction_spin_splitting_meV": 280}, "structure": {"cell": {"a": 16.363, "b": 5.648, "c": 5.505, "beta": 90.09}, "sites": [["Bi", "4c", 0.1756, 0, 0.0138], ["W", "2a", 0, 0.5661, 0], ["W", "2b", 0, 0.07, 0.5], ["Sb", "4c", 0.1727, 0.4658, 0.4877], ["O", "4c", 0.0089, 0.3619, 0.7523], ["O", "4c", 0.0082, 0.8689, 0.7466], ["O", "4c", 0.1128, 0.1397, 0.4663], ["O", "4c", 0.1099, 0.6403, 0.0331], ["O", "4c", 0.2447, 0.3163, 0.239], ["O", "4c", 0.2563, 0.8139, 0.2592]], "relaxed_in": "r²SCAN", "starting_structure": "a calculated one from the Materials Project"}, "ground_state": {"method": "r²SCAN", "program": "dft", "energy_above_hull_meV_per_atom": 13, "magnetic_order": "none"}, "notes_on_the_results": {"notes": ["Without the coupling, neither edge is a threefold level that lies clear of the other bands, so no split-off energy is given.", "Spins at the valence edge: the band's two branches lie 6.2 meV apart. The edge is a valley away from the k-points at which time reversal makes them meet, so it has no linear coefficient.", "Spins at the conduction edge: the band's two branches lie 282 meV apart, with their spins roughly along [1 0 0]. The edge is a valley away from the k-points at which time reversal makes them meet, so it has no linear coefficient. Of such points the band comes nearest to the edge at the zone-boundary point k = (1, 0, 0), 155 meV higher, near which its branches part by 2αk, with α of 0.84 eV Å along [0 0 1] and next to nothing across it.", "The remaining notes are on the crystal's structure and ground state.", "Without spin–orbit coupling, a wide gap in r²SCAN of an oxide of Bi is typically within about 10% of the measured edge of absorption."]}, "run_times": {"this_property": ["r²SCAN+SOC single point with band energies (18 atoms, 36 k-points, with a search for the band edges over many further k-points): 62 s on 16 vCPUs (AMD EPYC)."]}}